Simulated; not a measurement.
{"formula": "Sr2Ca7Mg2", "space_group": "C2/m", "property": "plasma frequency and Fermi velocity", "method": {"name": "r²SCAN", "program": "The DFT code and BoltzTraP2 26.3.1", "known_error": "In our tests on 28 metals, its plasma frequencies missed the measured ones by 13% in the median and were mostly too high, most of all in the magnets Fe and FeSn, at 1.7 and 2.6 times the measured."}, "notes": ["BoltzTraP2 interpolated the bands from 2607 irreducible k-points. The sums over the Fermi surface are at 300 K, without spin–orbit coupling. The plasma frequency is Drude's, unscreened. All electrons are taken to have one mean free path λ, which isn't calculated. Correlations that make electrons heavier are left out."], "structure": {"cell": {"a": 8.092, "b": 10.522, "c": 10.78, "beta": 95.93}, "sites": [["Sr", "4g", 0, 0.2823, 0], ["Ca", "2c", 0, 0, 0.5], ["Ca", "4i", 0.2398, 0, 0.2073], ["Ca", "8j", 0.1162, 0.3153, 0.3556], ["Mg", "4i", 0.18, 0, 0.8462]], "relaxed_in": "r²SCAN", "starting_structure": "a calculated one from the Alexandria database"}, "values": {"plasma_frequency_eV": 2.56, "rms_fermi_velocity_1e5_m_per_s": 3.11, "resistivity_times_mean_free_path_1e-16_ohm_m2": 25.4, "lowest_plasma_frequency_eV": 2.18, "highest_plasma_frequency_eV": 2.83, "resistivity_times_mean_free_path_along_best_axis_1e-16_ohm_m2": 21.6, "resistivity_times_mean_free_path_along_worst_axis_1e-16_ohm_m2": 32.1}, "ground_state": {"method": "r²SCAN", "program": "dft", "energy_above_hull_meV_per_atom": 91, "magnetic_order": "none"}, "notes_on_the_results": {"notes": ["The plasma frequency is 2.83 eV at 17° from the normal to the bc plane, 2.63 at 17° from c and 2.18 along b, with a root mean square of 2.56. On their own k-mesh, these sums have 1.08 states per eV and atom at the Fermi level.", "The resistivity times λ is 21.6 × 10⁻¹⁶ Ω m² at 4° from the normal to the bc plane, 24.7 at 4° from c and 32.1 along b, with a harmonic mean of 25.4."]}, "run_times": {"this_property": ["r²SCAN single point with band energies, 11 runs (11 atoms, 96 k-points): from 12 s (bands at 140 k-points) to 53 s (bands at 869 k-points) on 16 vCPUs, summing to 5.8 min.", "BoltzTraP2, band interpolation and Boltzmann transport, 5 runs (11 atoms): from 3 s (9 bands, 55 irreducible k-points) to 37 s (10 bands, 2,607 irreducible k-points) on 4 vCPUs, summing to 53 s.", "Together these used 96 vCPU-minutes."]}}